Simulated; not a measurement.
{"formula": "SrP15", "space_group": "P-1", "property": "surface energy and work function", "of": {"face": "(1 -1 0)", "termination": "P, with 2 P (out of 5 P) at 0.19 Å, 2 P at 0.45 Å, P at 0.66 Å, 3 P (out of 5 P) at 2.05 Å and 3 P at 2.76 Å beneath it as cut"}, "method": {"name": "r²SCAN+rVV10 on a slab", "program": "dft", "known_error": "In our r²SCAN tests, work functions were 0.2 eV too low on average and up to 0.7 (37 faces of 16 crystals), and five elements' mean surface energies within 21% of measurement; compounds' are untested."}, "notes": ["The surface stress is rough: in our test on one face of a metal, it went from 0.8 to 1.9 N/m with the mesh and the thickness.", "Layers, chains or molecules can stay where the learned potential left them, with forces under the limit, so the outer atoms' moves are unsure.", "The cut isn't flat, but goes round some atoms.", "The cut breaks 5.5 Sr–P (3.11 to 3.34 Å) bonds per nm², besides 5.5 Sr–P (3.60 to 3.76 Å) contacts, for the two new faces together.", "The slab is bare and stoichiometric. A learned potential (PET-OMat) chose its cut and starting positions, from which r²SCAN+rVV10 relaxed it, with its middle held. A reconstruction may have been missed, and no other thickness was tried."], "values": {"surface_energy_J_per_m2": 0.38, "work_function_eV": 3.81, "tensile_surface_stress_averaged_over_directions_N_per_m": 0.0, "outer_atoms_move_out_from_slab_middle_A": {"P": 0.17}}, "structure": {"cell": {"a": 6.963, "b": 9.102, "c": 11.438, "alpha": 91.38, "beta": 101.1, "gamma": 106.98}, "sites": [["Sr", "2i", 0.2076, 0.2133, 0.4961], ["P", "2i", 0.0044, 0.3485, 0.9123], ["P", "2i", 0.0325, 0.8923, 0.1502], ["P", "2i", 0.0416, 0.4381, 0.3343], ["P", "2i", 0.0869, 0.7656, 0.7945], ["P", "2i", 0.1257, 0.9017, 0.3437], ["P", "2i", 0.2319, 0.5812, 0.2228], ["P", "2i", 0.2555, 0.4922, 0.6722], ["P", "2i", 0.2696, 0.8766, 0.667], ["P", "2i", 0.3216, 0.983, 0.086], ["P", "2i", 0.3039, 0.4584, 0.87], ["P", "2i", 0.3333, 0.6927, 0.9383], ["P", "2i", 0.366, 0.7934, 0.3471], ["P", "2i", 0.384, 0.23, 0.1303], ["P", "2i", 0.4458, 0.0907, 0.7794], ["P", "2i", 0.4787, 0.7163, 0.6717]], "relaxed_in": "r²SCAN+rVV10", "starting_structure": "a guess, made by putting other elements into another crystal's structure, and relaxing or resizing it with learned potentials", "slab": {"atoms": 64, "thickness_A": 12.4, "surface_cell": {"a": 9.71, "b": 11.44, "gamma": 99.2}}}, "ground_state": {"method": "r²SCAN+rVV10", "program": "dft", "energy_above_hull_meV_per_atom": 38, "magnetic_order": "none"}, "notes_on_the_results": {"notes": ["Another cut of this face gives 0.38 J/m².", "The remaining notes are on the crystal's structure and ground state.", "The ground state's Fermi level lies about 0.7 eV above a gap of about 0.8 eV, with 2 electrons between them for every 32 atoms."]}, "run_times": {"this_property": ["The learned potential PET-OMat, first guess at the structure, which DFT may not use (32 atoms): 14 s on 4 vCPUs (AMD EPYC).", "The learned potential PET-OMat, screening and relaxations of candidate slabs, 5 runs: from 9 s (at most 112 atoms) to 7.1 min (at most 112 atoms, 12 faces) on 16 vCPUs (AMD EPYC), summing to 20 min.", "r²SCAN+rVV10 relaxation in a fixed cell, 4 runs (cell with vacuum): from 37 s (32 atoms, 24 k-points, 6 steps) to 6.4 min (128 atoms, 8 k-points, 12 steps) on 16 vCPUs (AMD EPYC), summing to 12 min.", "r²SCAN+rVV10 single point, 7 runs: from 35 s (32 atoms, 48 k-points, cell with vacuum) to 3.3 min (128 atoms, 18 k-points, cell with vacuum) on 16 vCPUs (AMD EPYC), summing to 10 min.", "Together these used 11 vCPU-hours.", "These runs were for 4 cuts of its faces together."]}}